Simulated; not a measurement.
{"formula": "MoMn2Co", "space_group": "Fm-3m", "property": "optical response and colour of a metal", "method": {"name": "r²SCAN", "program": "dft", "known_error": "In our tests on 21 metals, its reflectance near 633 nm missed the measured one by 4 percentage points in the median, but by 19 to 28 in copper, TiN and AuAl₂, and in an earlier test by 38 in VN."}, "notes": ["The spectrum is that of independent particles, without local fields or spin–orbit coupling. The free electrons' damping isn't calculated, but taken as 0.1 eV. The transitions between bands are smeared by 0.1 eV, and their lifetimes, which would smooth peaks and dips, are left out.", "A reflectance is a flat surface's at normal incidence, and the colour is that of its mirror reflection in daylight. They and ε are means over polarisations. The film is free-standing and has that mean ε, and the sunlight is AM1.5G. The sphere is far smaller than the wavelength, and a value for a range is a mean over photon energy. The dip is the lowest clear local minimum from 390 to 750 nm, and its place is only rough.", "These are the figures of the magnetic order that is given, and can change much with that order. The plasma energy and colour can be far off if the moments are false.", "The lowest plasmon is taken as the first energy at which ε₁ rises through zero with an ε₂ under 2, or under 5 if that zero is sharp. The strongest peak of energy loss can lie far higher. Over 8 eV ε₁ often grazes zero, so the plasmon can be many eV wide, and another zero could have counted. Its energy hasn't been tested against measurement.", "The remaining notes are on the crystal's structure and ground state.", "r²SCAN puts the magnetic metals Cr, Fe and Co too low in energy beside many of their compounds, so one that has been made can seem unstable, most of all where that element is among its competing phases.", "r²SCAN can give a metal moments that are too large, or that the real one lacks, and can choose the wrong order."], "structure": {"cell": {"a": 5.886}, "sites": [["Mo", "4a", 0, 0, 0], ["Mn", "8c", 0.25, 0.25, 0.25], ["Co", "4b", 0.5, 0.5, 0.5]], "relaxed_in": "r²SCAN", "starting_structure": "a calculated one from the Alexandria database"}, "values": {"unscreened_plasma_energy_of_free_electrons_eV": 3.91, "lowest_plasmon_eV": 9.84, "interband_onset_eV": null, "reflectance_percent": {"450 nm": 58, "550 nm": 55, "633 nm": 60, "650 nm": 61}, "permittivity_at_633_nm": {"ε1": 4.7, "ε2": 33}, "dip_in_reflectance": {"wavelength_nm": 550, "reflectance_percent": 55}, "interband_ε2": {"0.5 eV": 14, "0.75 eV": 21, "1 eV": 31, "1.25 eV": 26, "1.5 eV": 37, "2 eV": 32, "3 eV": 32, "5 eV": 9.8}, "colour_CIELAB": {"L*": 80, "a*": 2, "b*": -2, "C*": 3}, "sunlight_absorbed_by_an_opaque_piece_percent": 42, "daylight_through_a_10_nm_film_percent": 14, "absorption_of_a_small_sphere_in_water_um2_per_um3": {"400 to 700 nm": 7.6, "700 to 1350 nm": 2.5}, "mean_interband_ε2_from_800_to_2500_nm": 26}, "ground_state": {"method": "r²SCAN", "program": "dft", "energy_above_hull_meV_per_atom": 181, "magnetic_order": "ferrimagnetic"}, "notes_on_the_results": {"notes": ["The mean ε₁ first rises through zero at 0.59 eV, but with an ε₂ of 21 that is too damped to count as a plasmon. The lowest zero that is sharp, or has little loss, is the plasmon at 9.84 eV.", "Up to 8 eV, the mean ε₂ of the transitions between bands has local peaks of 47 at 1.7 eV and 34 at 2.9 eV. It is already over 1 at 0.3 eV, the lowest energy that is looked at, so no onset is given. A clear window, in which it stays under 1 just above the plasmon, is looked for only where the plasmon lies under 5 eV.", "The absorption of a small sphere of it in water has no strong, clear peak between 0.5 and 5 eV, but rises to 46 μm² per μm³ by 5 eV. The sphere's plasmon needs ε₁ near −3.5 and a small ε₂."]}, "run_times": {"this_property": ["r²SCAN single point with independent-particle optics (4 atoms, 16×16×16 k-mesh, 71 bands, k·p interpolation between the k-points, spin-polarised): 68 s on 4 vCPUs (AMD EPYC)."]}}